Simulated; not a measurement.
{"formula": "MgZnO2", "space_group": "P3m1", "property": "self-trapping of a carrier as a small polaron", "of": {"carrier": "electron"}, "method": {"name": "r²SCAN supercell at one k-point, searched from several distortions in PBEsol, with the carrier's self-interaction avoided by taking its energy from an orbital of the distorted, neutral cell and its forces from a run with a twentieth of it", "program": "VASP 6.6.1, with our DFT code for the permittivities", "known_error": "In 34 cases in oxides and halides, of which only three were free holes, it agreed with measurement on whether a carrier traps itself."}, "notes": ["A starting distortion around a single atom was calculated for Zn, and for no other element.", "The remaining notes are on the crystal's structure and ground state.", "The gap of an oxide of Zn, Cd, In or tetravalent Sn in r²SCAN is often half the real one."], "caution": "Some of these results are doubtful; see the notes after them.", "structure": {"cell": {"a": 3.261, "c": 5.128}, "sites": [["Mg", "1a", 0, 0, 0], ["Zn", "1b", "1/3", "2/3", 0.4939], ["O", "1a", 0, 0, 0.6131], ["O", "1b", "1/3", "2/3", 0.1078]], "relaxed_in": "r²SCAN", "starting_structure": "a calculated one from the Materials Project"}, "values": {"trapping_energy_eV": 0.0}, "ground_state": {"method": "r²SCAN", "program": "our DFT code", "energy_above_hull_meV_per_atom": 53, "magnetic_order": "none"}, "notes_on_the_results": {"notes": ["The supercell has 72 atoms, and its images lie 9.8 Å apart. In that cell, at one mean-value k-point, away from Γ, VASP relaxed two starting distortions with PBEsol, in which none bound the electron, and then the likeliest of them with r²SCAN. In r²SCAN, at that k-point, the undistorted cell's lowest empty orbital is 57% on O, 36% on Zn and 7% on Mg, counting only what lies within spheres about the atoms, which would miss much of it if it is s-like.", "No self-trapped electron was found. From the likeliest starting structure it spread too far to count as localised in both functionals, even when the forces that it exerts on the atoms were artificially increased. So the trapping energy is given as 0. A large polaron, wider than the cell, isn't ruled out.", "Another form of this crystal is 3 meV per atom lower, so this one may be unstable to a distortion that this supercell can't hold."]}, "run_times": {"this_property": ["Our DFT code, r²SCAN single point (4 atoms, 240 k-points): 5 s on 4 vCPUs (AMD EPYC).", "Our DFT code, r²SCAN DFPT Γ-point phonons, permittivity and Born charges with their ground state (4 atoms, 384 k-points, further k-points of its own for the field's response): 30 s on 4 vCPUs (Intel Xeon Platinum 8488C)."]}}